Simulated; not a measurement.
{"formula": "Ru2MnSb", "space_group": "Fm-3m", "property": "relaxed structure and formation energy", "method": {"name": "r²SCAN", "program": "dft", "known_error": "On magnetic metals in our tests, it missed measured formation enthalpies by 0.08 eV per atom and volumes by 2% on average. Its competing phases and elements may have used any of our builds. Put on one zero, their energies agreed within 0.13 meV per atom in nine of ten, but about one magnetic run in fifty ended in another state."}, "notes": ["A learned potential took the relaxation's first steps, and DFT finished it. No distortion of lower symmetry was looked for, except any that an order of spins or orbitals brings, so the crystal may be unstable against one.", "The values with spin–orbit coupling rest on a further run, with no atom moved and the spins started along c. All the others leave it out.", "The hull is built from a list of measured and predicted phases of these elements, in the same method. Most of those were relaxed by a learned potential and then loosely by DFT, which in a few left the potential's cell as it was.", "In our tests the cohesive energies of 22 transition metals missed by 0.4 eV per atom on average, and a compound carries its elements' errors in proportion.", "The states at the Fermi level are averaged over about 0.1 eV.", "Our list of phases has no other structure of this formula, so none was compared.", "The relaxed crystal is itself among the listed phases, one from the Materials Project.", "r²SCAN can give a metal moments that are too large, or that the real one lacks, and can choose the wrong order."], "caution": "Some of these results are doubtful; see the notes after them.", "values": {"formation_energy_eV_per_atom": -0.24, "energy_above_hull_meV_per_atom": 0, "cohesive_energy_eV_per_atom": 4.83, "band_gap_eV": 0.0, "states_at_fermi_level_per_eV_per_atom": 0.41, "unenhanced_sommerfeld_coefficient_mJ_per_K2_per_mol_of_atoms": 0.97, "density_g_per_cm3": 10.51, "volume_Å3_per_atom": 14.97, "magnetic_order": "antiferromagnetic", "kind_of_order_is_decided_in_this_method": true, "net_moment_μB_per_formula_unit": 0.0, "formation_energy_with_spin_orbit_eV_per_atom": -0.234, "band_gap_with_spin_orbit_eV": 0.0, "states_at_fermi_level_with_spin_orbit_per_eV_per_atom": 0.41, "dimensions_of_bonding": 3, "is_polar": false, "nearest_neighbours_Å": {"Ru–Mn": 2.69, "Ru–Sb": 2.69}, "neighbours": {"Ru": "4 Mn at 2.69 Å, 4 Sb at 2.69 Å and 6 Ru at 3.11 Å", "Mn": "8 Ru at 2.69 Å and 6 Sb at 3.11 Å", "Sb": "8 Ru at 2.69 Å and 6 Mn at 3.11 Å"}, "lowest_mixture_of_other_formulas": [{"formula": "MnRu", "space_group": "Pm-3m", "share_of_atoms": 0.5, "formation_energy_eV_per_atom": -0.122, "structure_is_by_analogy": true}, {"formula": "RuSb2", "space_group": "Pnnm", "share_of_atoms": 0.375, "formation_energy_eV_per_atom": -0.286, "structure_is_from": "the Materials Project"}, {"formula": "Ru", "share_of_atoms": 0.125}], "energy_above_that_mixture_meV_per_atom": -72}, "structure": {"cell": {"a": 6.21}, "sites": [["Ru", "8c", 0.25, 0.25, 0.25], ["Mn", "4a", 0, 0, 0], ["Sb", "4b", 0.5, 0.5, 0.5]], "relaxed_in": "r²SCAN", "before_relaxation": {"source": "a calculated one from the Materials Project", "space_group": "Fm-3m", "cell": {"a": 6.208}, "sites": [["Ru", "8c", 0.25, 0.25, 0.25], ["Mn", "4a", 0, 0, 0], ["Sb", "4b", 0.5, 0.5, 0.5]]}}, "notes_on_the_results": {"notes": ["The formation energy is relative to hcp Ru, antiferromagnetic δ-Mn (lower in r²SCAN than its usual form) and rhombohedral Sb.", "In its magnetic order, a distortion shifts atoms by up to 0.02 Å, which is averaged out in the structure that is given."]}, "run_times": {"relaxation_and_ground_state": ["The learned potential PET-OMat, first guess at the structure, which DFT may not use (4 atoms): 9 s on 4 vCPUs (AMD EPYC).", "r²SCAN single point, 7 runs (spin-polarised): from 3 s (4 atoms, 6×6×6 k-mesh) to 20 s (16 atoms, 128 k-points, light settings) on 4 vCPUs (AMD EPYC), summing to 62 s.", "r²SCAN single point (8 atoms, 2,048 k-points, spin-polarised): 15 s on 16 vCPUs (AMD EPYC).", "r²SCAN relaxation (4 atoms, 9×9×9 k-mesh, spin-polarised, 4 steps): 5 s on 4 vCPUs (AMD EPYC).", "r²SCAN relaxation, 3 runs (spin-polarised): from 6 s (4 atoms, 15×15×15 k-mesh, 2 steps) to 10 s (4 atoms, 16×16×16 k-mesh, 4 steps) on 16 vCPUs (AMD EPYC), summing to 26 s.", "r²SCAN single point with band energies (8 atoms, 2,048 k-points, bands at 180 k-points, spin-polarised): 21 s on 16 vCPUs (AMD EPYC).", "r²SCAN single point with density of states (8 atoms, 196 k-points, 1,568-point k-mesh for the density of states, spin-polarised): 12 s on 16 vCPUs (AMD EPYC).", "r²SCAN+SOC single point with density of states (8 atoms, 196 k-points, 1,568-point k-mesh for the density of states): 57 s on 16 vCPUs (AMD EPYC).", "Together these used 40 vCPU-minutes."]}}